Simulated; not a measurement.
{"formula": "Na5NbO5", "space_group": "C2/c", "property": "electronic permittivity and Born charges", "method": {"name": "HSE06 perturbation theory, with the ions held, on the structure from r²SCAN", "program": "dft", "known_error": "In our tests of HSE06 on 19 crystals without moments, the electronic permittivity was typically 2% from the measured one, and at worst 35% too low."}, "notes": ["The indices and the reflectance, at normal incidence, hold well below the gap and above the vibrations, and the polarisability is by Clausius and Mossotti's relation. A single permittivity is a mean over directions, and the single index and the reflectance follow from the mean electronic permittivity. The principal indices are listed lowest first, and the birefringence is their spread.", "Tensors have x along a and y in the plane of a and b, and a Born tensor is that of the atom at its site's listed position, with a row for each direction of the field. An element's sites are numbered in the structure's order.", "The structure's stability wasn't tested in HSE06.", "The remaining notes are on the crystal's structure and ground state.", "In a wide-gap oxide of Ti, V, Nb, Ta, Mo or W, the gap in r²SCAN is typically 0 to 15% below the measured edge of absorption, by our tests."], "caution": "The crystal's structure or ground state is in some doubt; see the notes after the results.", "values": {"electronic_permittivity": 2.72, "refractive_index": 1.65, "principal_refractive_indices": [1.611, 1.644, 1.694], "birefringence": 0.083, "reflectance_below_the_gap": 0.06, "electronic_polarisability_Å3_per_formula_unit": 13.3, "electronic_permittivity_tensor": [[2.76, 0, 0.08], [0, 2.59, 0], [0.08, 0, 2.81]], "born_charges_e": [{"site": "Na1", "mean": 1.02, "tensor": [[1.28, 0, -0.02], [0, 1.0, 0], [-0.04, 0, 0.77]]}, {"site": "Na2", "mean": 1.01, "tensor": [[0.85, -0.18, -0.05], [-0.19, 1.07, 0.01], [-0.04, -0.08, 1.11]]}, {"site": "Na3", "mean": 1.08, "tensor": [[1.11, -0.15, 0.05], [-0.14, 1.05, -0.1], [0.07, -0.05, 1.08]]}, {"site": "Nb", "mean": 4.37, "tensor": [[4.8, 0, 0.72], [0, 3.26, 0], [0.69, 0, 5.05]]}, {"site": "O1", "mean": -1.77, "tensor": [[-1.09, 0, -0.12], [0, -3.03, 0], [-0.11, 0, -1.17]]}, {"site": "O2", "mean": -1.9, "tensor": [[-2.09, 0.55, 0.69], [0.57, -1.41, -0.48], [0.7, -0.61, -2.19]]}, {"site": "O3", "mean": -2.01, "tensor": [[-2.37, 0.13, -0.98], [0.12, -1.33, 0.06], [-1.0, 0.13, -2.33]]}]}, "structure": {"cell": {"a": 6.268, "b": 10.183, "c": 9.991, "beta": 106.73}, "sites": [["Na", "4e", 0, 0.1689, 0.25], ["Na", "8f", 0.1656, 0.3416, 0.0783], ["Na", "8f", 0.1707, 0.1147, 0.5498], ["Nb", "4e", 0, 0.5918, 0.25], ["O", "4e", 0, 0.406, 0.25], ["O", "8f", 0.132, 0.3295, 0.6182], ["O", "8f", 0.2027, 0.1072, 0.1044]], "relaxed_in": "r²SCAN", "starting_structure": "a measured one from the Crystallography Open Database"}, "ground_state": {"method": "r²SCAN", "program": "dft", "energy_above_hull_meV_per_atom": 0, "magnetic_order": "none"}, "notes_on_the_results": {"notes": ["The remaining notes are on the crystal's structure and ground state.", "Learned potentials relaxed some other structures of this formula and put them higher, and DFT didn't calculate them, so one may still be lower."]}, "run_times": {"this_property": ["HSE06 single point (22 atoms, 12 k-points): 14 s on 16 vCPUs (AMD EPYC).", "HSE06 DFPT permittivity and Born charges with their ground state (22 atoms, 12 k-points, further k-points of its own for the field's response): 95 s on 16 vCPUs (AMD EPYC).", "Together these used 29 vCPU-minutes."]}}